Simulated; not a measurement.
{"formula": "Zr2CoRu", "space_group": "P4/mmm", "property": "magnetic moments under pressure", "method": {"name": "r²SCAN, from cells of slightly less and more volume with the shape and atoms relaxed, at 0 K", "program": "dft", "known_error": "In our tests of r²SCAN on three strongly magnetic metals, the net moment's fall with pressure was within 12% of the measured one in two of them, but three times too small in YFe₂, and in 29 crystals whose d ln m/d ln V was 1 or more, another meta-GGA found no magnetic order in half, and typically differed by a factor of two in the rest."}, "notes": ["The remaining notes are on the crystal's structure and ground state.", "r²SCAN puts the magnetic metals Cr, Fe and Co too low in energy beside many of their compounds, so one that has been made can seem unstable, most of all where that element is among its competing phases.", "r²SCAN can give a metal moments that are too large, or that the real one lacks, and can choose the wrong order."], "structure": {"cell": {"a": 3.235, "c": 6.475}, "sites": [["Zr", "2g", 0, 0, 0.2465], ["Co", "1c", 0.5, 0.5, 0], ["Ru", "1d", 0.5, 0.5, 0.5]], "relaxed_in": "r²SCAN", "starting_structure": "a calculated one from the Alexandria database"}, "values": {"log_moment_slope_with_log_volume": 1.78, "hydrostatic_bulk_modulus_GPa": 160}, "ground_state": {"method": "r²SCAN", "program": "dft", "energy_above_hull_meV_per_atom": 11, "magnetic_order": "ferromagnetic"}, "notes_on_the_results": {"notes": ["With 2% less and more volume (steps of 0.02 in ln V), and the shape and atoms relaxed, in the same magnetic order, the pressure changes by +3.33 and −3.07 GPa, which is a bulk modulus of 160 GPa. Each 1% of volume changes a by 0.31% and c by 0.37%.", "The integral of the spin density's size, which is 0.53 μB per atom, changes by −3.54% when squeezed and by +3.60% when stretched, so d ln m/d ln V is 1.78. The net moment changes by +0.001 and −0.001 μB per formula unit."]}, "run_times": {"this_property": ["r²SCAN relaxation in a fixed cell, 5 runs (4 atoms, 3,150 k-points, spin-polarised): from 6 s to 21 s (both of those: 2 steps) on 16 vCPUs, summing to 65 s."]}}